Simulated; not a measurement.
{"formula": "Co2Te2BrCl", "space_group": "Pmm2", "property": "magnetic ordering temperature, exchange couplings and magnons", "method": {"name": "r²SCAN linear response, with a classical Monte Carlo", "program": "The DFT code and UppASD 6.0.2"}, "notes": ["These values belong to the calculated collinear order, which may well not be the real one, and another order would have others.", "The spins are turned slightly, with all the electrons free to relax, and the energy is mapped on E = −Σ J e·e over pairs of unit vectors, so a positive J favours parallel spins.", "The model leaves out anisotropy, which can hold a collinear order against a small gain.", "The Curie–Weiss temperature is much rougher than an ordering temperature, and can have the wrong sign where couplings compete.", "A coupling's neighbours are the number of such pairs that an atom of its first site has, on average.", "An element's sites are numbered as they come in the structure.", "The values leave out spin–orbit coupling.", "The remaining notes are on the crystal's structure and ground state.", "Without a U, r²SCAN+rVV10 can turn an insulating oxide or halide with moments into a metal.", "r²SCAN+rVV10 can give a metal moments that are too large, or that the real one lacks, and can choose the wrong order."], "caution": "Some of these results are doubtful; see the notes after them.", "values": {"neel_temperature_K": null, "mean_field_temperature_K": null, "curie_weiss_temperature_K": 30, "model_keeps_the_order": false, "magnon_bandwidth_meV": null, "mean_spins_by_hirshfeld_partitioning_μB": {"Co1": 0.53, "Co2": 0.51}, "chief_couplings": [{"pair": "Co1–Co1", "distance_Å": 3.56, "neighbours": 2, "spins": "opposed", "J_meV": -3.5}, {"pair": "Co1–Co1", "distance_Å": 5.15, "neighbours": 2, "spins": "parallel", "J_meV": 9.2}, {"pair": "Co2–Co2", "distance_Å": 3.56, "neighbours": 2, "spins": "opposed", "J_meV": -3.2}, {"pair": "Co2–Co2", "distance_Å": 5.15, "neighbours": 2, "spins": "parallel", "J_meV": 9.6}, {"pair": "Co2–Co2", "distance_Å": 8.11, "neighbours": 4, "spins": "parallel", "J_meV": -0.07}, {"pair": "Co2–Co2", "distance_Å": 10.3, "neighbours": 2, "spins": "parallel", "J_meV": 3.3}, {"pair": "Co1–Co2", "distance_Å": 3.86, "neighbours": 4, "spins": "half opposed", "J_meV": -1.9}, {"pair": "Co1–Co2", "distance_Å": 6.34, "neighbours": 4, "spins": "half opposed", "J_meV": -0.5}]}, "structure": {"cell": {"a": 3.558, "b": 5.152, "c": 7.286}, "sites": [["Co", "1a", 0, 0, 0], ["Co", "1d", 0.5, 0.5, 0.3099], ["Te", "1b", 0, 0.5, 0.0695], ["Te", "1c", 0.5, 0, 0.2407], ["Br", "1b", 0, 0.5, 0.5333], ["Cl", "1c", 0.5, 0, 0.7957]], "relaxed_in": "r²SCAN+rVV10", "starting_structure": "a calculated one, made by putting other elements into a structure from the Materials Project or the Crystallography Open Database and relaxing it with the learned potential PET-OMat"}, "ground_state": {"method": "r²SCAN+rVV10", "program": "dft", "energy_above_hull_meV_per_atom": 154, "magnetic_order": "antiferromagnetic", "kind_of_order_is_decided_in_this_method": null}, "notes_on_the_results": {"notes": ["An oxide or a halide without a gap is often a false metal, whose couplings can be far from the real crystal's.", "In this calculation it is a metal. The spins of Co1 and Co2 are given the atoms' own moments, by Hirshfeld's partitioning, since the DFT code's figure for the moment that turns with each is much smaller, or of the other sign. The magnons depend on that choice, and are rough.", "All of one atom's couplings add up to: Co1 +33.9, Co2 +34.3 meV. In such a sum each counts as positive where it favours this order. The model fades them out between 12 and 24 Å, and each sum is of the faded ones, though the chief couplings are given whole. Couplings that aren't listed change these sums markedly. In the model, parallel spins lie 13 meV per spin above this order, with the structure held.", "Cooled in UppASD, the model ends in a spiral or canted state, 0.18 meV per spin below this order. That gain is 1.0% of the cooled state's energy. In that state the Co1–Co2 pairs at 3.86 Å that are opposed in this order have a mean cosine of +0.17, and the Co1–Co2 pairs at 3.86 Å that are parallel in this order have a mean cosine of +0.17.", "In a classical Monte Carlo (UppASD) the cooled state orders at 63 K, against 132 K in mean field. Since that state isn't the collinear order that was calculated, neither of its temperatures is given as a value. Couplings from small turns may not hold so far from the calculated order, so they suggest only that turning some spins would lower it. In one direction its order has next to no stiffness, since its layers or chains are hardly coupled or since couplings cancel, and a lone layer or chain of such spins never quite orders. So the Monte Carlo's figure is only an estimate: the temperature at which the order spreads across the finite sample that was simulated, or across one of its layers. Whether and where the real crystal orders would depend on its anisotropy and on quantum fluctuations, which are left out.", "The response is on a k-mesh of 350 points, with a smearing of 0.1 eV.", "A metal's distant couplings converge slowly. In our test on 142 metals of up to 16 atoms, by the force theorem, a k-mesh 1.5 times as fine, with the couplings faded out by 36 Å, changed the mean-field temperature by a median 1%. It changed those stiffnesses and magnon speeds that we would give as values by a median 3%, and one in ten by over 14%, and it reversed the order's stability against small turns in 9 of the metals.", "The remaining notes are on the crystal's structure and ground state.", "Whether the kind of order is decided isn't given, since it didn't pass our checks.", "The crystal's relaxation moved far from the starting structure.", "In its magnetic order, a distortion shifts atoms by up to 0.01 Å, which is averaged out in the structure that is given."]}, "run_times": {"this_property": ["r²SCAN single point (12 atoms, 64 k-points, spin-polarised, light settings): 36 s on 4 vCPUs (Intel Xeon).", "r²SCAN single point with exchange couplings (12 atoms, 350 k-points, spin-polarised): 22 min on 16 vCPUs (Intel Xeon).", "UppASD, classical Heisenberg Monte Carlo temperature scan with the model's ground state and spin waves (4 spins and 1,748 couplings per cell, supercells of some thousands of spins): 38 min on 2 vCPUs (AMD EPYC).", "Together these used 7.2 vCPU-hours."]}}